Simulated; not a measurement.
{"formula": "Au6ZnBi", "space_group": "P4/mmm", "property": "Bader charges", "method": {"name": "r²SCAN, with Bader's analysis of the density", "program": "our DFT code", "known_error": "In our tests on over 100 crystals, our DFT code's and VASP's mean charges of an element differed by 0.01 e in the median, and by about 0.3 e at most, in perchlorates, where our DFT code's match a calculation with all the electrons."}, "notes": ["Sites are numbered by element in the order of the structure's list, and are given only where an element's atoms differ by 0.05 e or more.", "A Bader charge is not an oxidation state: in a salt it's usually smaller, and in an alloy it also counts how the atoms share the space.", "Our own script averages the atoms' charges, and gives any maximum of the density on a bond between two like atoms of a non-metal or metalloid to those atoms.", "Electrons between the atoms, as in an electride, count as an atom's unless the density has a maximum there.", "The values leave out spin–orbit coupling."], "values": {"mean_charges_e": {"Au": -0.24, "Zn": 0.73, "Bi": 0.68}, "charges_of_unlike_sites_e": {"Au1": -0.16, "Au2": -0.33, "Au3": -0.23}, "mean_basin_volumes_Å3": {"Au": 19.5, "Zn": 11.6, "Bi": 20.7}}, "structure": {"cell": {"a": 4.161, "c": 8.619}, "sites": [["Au", "1a", 0, 0, 0], ["Au", "1b", 0, 0, 0.5], ["Au", "4i", 0, 0.5, 0.2245], ["Zn", "1c", 0.5, 0.5, 0], ["Bi", "1d", 0.5, 0.5, 0.5]], "relaxed_in": "r²SCAN", "starting_structure": "a calculated one from the Alexandria database"}, "ground_state": {"method": "r²SCAN", "program": "our DFT code", "energy_above_hull_meV_per_atom": 95, "magnetic_order": "none"}, "run_times": {"this_property": ["Our DFT code, r²SCAN single point with Bader charges (8 atoms, 576 k-points): 19 s on 4 vCPUs (AMD EPYC)."]}}